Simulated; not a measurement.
{"formula": "W0.75Mo0.25B", "space_group": "I4_1/amd", "property": "random alloy", "of": {"alloy": "W1-xMoxB", "x": 0.25}, "method": {"name": "r²SCAN on a special quasirandom cell of 64 atoms, at 0 K and without the entropy of mixing", "program": "The DFT code, and icet 4.0 for the arrangement", "known_error": "We have no test on such alloys, and in our tests on eight alloys of two metals, the mixing energy missed the measured or fitted one by 17 meV per atom on average, and by 48 in Cu–Au."}, "notes": ["Neither end member was found to have moments, and the cell was calculated without spin.", "The formation energy is relative to bcc Mo, bcc W and α-rhombohedral B."], "structure": {"origin_choice": 2, "cell": {"a": 3.126, "c": 16.901}, "sites": [[{"W": 0.75, "Mo": 0.25}, "8e", 0, 0.25, 0.0719], ["B", "8e", 0, 0.25, 0.219]], "relaxed_in": "r²SCAN", "starting_structure": "one between the relaxed WB and MoB, both begun in the structure of WB, which is a measured one from the Crystallography Open Database"}, "values": {"mixing_energy_meV_per_atom": -5.0, "interaction_parameter_eV_per_shared_site": -0.054, "formation_energy_eV_per_atom": -0.421, "density_g_per_cm3": 13.89, "volume_Å3_per_atom": 10.33, "volume_above_vegards_law_percent": 0.0}, "ground_state": {"method": "r²SCAN", "program": "dft", "energy_above_hull_meV_per_atom": 0}, "notes_on_the_results": {"notes": ["Among measured and predicted phases the hull is of WB (I4_1/amd) and WMoB2 (I4_1md), and lies 3 meV per atom below the end members in this structure, from which the mixing energy is taken. The alloy lies below that hull.", "The mixing energy takes the end members on the cell's own k-points, and would be −5.3 meV per atom with them on their usual meshes. In our tests on small cells of metals, the k-points left errors of up to 4 meV per atom in the mixing energy.", "The structure is the supercell's average, in WB's symmetry, and the atoms lie up to 0.01 Å from its sites. A learned potential took the relaxation's first steps, and DFT finished it.", "Another structure of this formula, one from OQMD in space group Imm2, lies 1 meV per atom above the crystal, which counts as a tie, and has nearly the same volume."]}, "run_times": {"this_property": ["r²SCAN single point, 12 runs (8 atoms): from 6 s (100 k-points, spin-polarised) to 36 s (512 k-points, spin-polarised, light settings) on 4 vCPUs, summing to 3.2 min.", "r²SCAN single point (64 atoms, 150 k-points): 4.1 min on 16 vCPUs (AMD EPYC).", "r²SCAN relaxation, 2 runs (8 atoms, 576 k-points): 10 s (5 steps) and 29 s (7 steps) on 4 vCPUs.", "r²SCAN relaxation (64 atoms, 72 k-points, 5 steps): 9.1 min on 16 vCPUs (AMD EPYC).", "r²SCAN single point with band energies, 2 runs (8 atoms, 675 k-points, bands at 255 k-points): 11 to 14 s each on 4 vCPUs (Intel Xeon).", "r²SCAN single point with density of states (8 atoms, 243 k-points, 1,944-point k-mesh for the density of states): 5 s on 4 vCPUs (Intel Xeon).", "r²SCAN+SOC single point with density of states (8 atoms, 243 k-points, 1,944-point k-mesh for the density of states): 17 s on 16 vCPUs (Intel Xeon).", "The learned potential PET-MAD, first guess at the structure, which DFT may not use (8 atoms): 8 s on 4 vCPUs (AMD EPYC).", "The learned potential PET-MAD, relaxations of the shaken end members, with the choice of their supercell (64 atoms): 22 s on 4 vCPUs (Intel Xeon).", "icet and the learned potential PET-MAD, search for a special quasirandom structure, and its relaxation to start DFT from (64 atoms): 29 s on 4 vCPUs (Intel Xeon).", "Together these used 4.0 vCPU-hours.", "Of these, the runs added for a random alloy's supercell (methods run: r²SCAN, a learned potential) used 3.9 vCPU-hours.", "A calculation may also rest on runs that weren't added for it.", "Its runs, timed or not, include those on its pure end members."]}}